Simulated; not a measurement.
{"formula": "CoPdTeO6", "space_group": "P-31c", "property": "magnetic ground state among collinear orders", "method": {"name": "r²SCAN+U (U = 2.3 eV on Co)", "program": "dft", "known_error": "On oxides and halides with a U in our tests, it told rightly whether a magnet has a net moment or is an antiferromagnet in 158 of 184, missed measured ordered moments by 0.3 μB on average, and gave an order to 10 of 11 that really have none. Its competing phases and elements may have used one too. Put on one zero, their energies agreed within 0.13 meV per atom in nine of ten, but about one magnetic run in fifty ended in another state."}, "notes": ["The moments are spins alone, and a site's is that within a sphere whose radius is about 0.4 of its atom's shortest bond.", "The values with spin–orbit coupling rest on a further run, with no atom moved and the spins started along c. All the others leave it out.", "In our tests on oxides, the gap in r²SCAN with a U missed measured ones by 0.5 eV on average, and was about as often too wide as too narrow."], "caution": "Some of these results are doubtful; see the notes after them.", "values": {"magnetic_order": "antiferromagnetic", "kind_of_order_is_decided_in_this_method": true, "net_moment_μB_per_formula_unit": 0.0, "site_moments_μB": {"Co": [2.66, -2.66]}, "with_spin_orbit": {"sizes_of_spin_moments_μB": {"Co": 2.65}}, "without_it_on_the_same_k_points": {"sizes_of_spin_moments_μB": {"Co": 2.66}}, "list_of_orders": [{"order": "the ground state's order (spins opposed in all of the Co–Co pairs at 4.46 Å and none at 5.09 Å)", "energy_meV_per_magnetic_atom": -3.3}, {"order": "spins opposed in half of the Co–Co pairs at 4.46 Å and 2/3 at 5.09 Å", "energy_meV_per_magnetic_atom": -2.7}, {"order": "spins opposed in none of the Co–Co pairs at 4.46 Å and 2/3 at 5.09 Å", "energy_meV_per_magnetic_atom": -2.4}, {"order": "spins opposed in all of the Co–Co pairs at 4.46 Å and 2/3 at 5.09 Å", "energy_meV_per_magnetic_atom": -2.0}, {"order": "parallel spins", "energy_meV_per_magnetic_atom": 0}]}, "structure": {"cell": {"a": 5.092, "c": 8.917}, "sites": [["Co", "2b", 0, 0, 0], ["Pd", "2c", "1/3", "2/3", 0.25], ["Te", "2d", "2/3", "1/3", 0.25], ["O", "12i", 0.0085, 0.3541, 0.6314]], "relaxed_in": "r²SCAN+U (U = 2.3 eV on Co)", "starting_structure": "a calculated one from the Alexandria database"}, "ground_state": {"method": "r²SCAN+U", "program": "dft", "energy_above_hull_meV_per_atom": 0}, "notes_on_the_results": {"notes": ["By their coarse meshes of k-points, the list's energies can be several meV off.", "Spins are opposed in all of the Co–Co pairs at 4.46 Å and in none at 5.09 Å. The spins form alternating (001) layers, 4.5 Å apart.", "This is the lowest state found from eight collinear starts. The list's distances and energies, per Co, are from rougher runs with fewer k-points, on the structure relaxed from parallel spins. With the full k-points, and relaxed only where that promised a gain, this state lies 3.2 meV per Co below parallel spins. Relaxing this order promised next to no gain, so its structure is the one to which the parallel start relaxed. The list leaves out further states, from −1.7 up.", "The electrons with a U may settle in several states, and this is the lowest that a search found in this cell."]}}